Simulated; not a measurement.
{"formula": "CaTi4N6", "space_group": "Cmcm", "property": "large polarons", "method": {"name": "r²SCAN, by Fröhlich's model and Feynman's solution of it, from the band masses, the Born charges and the vibrations at Γ", "program": "dft", "known_error": "In our tests on six simple semiconductors and halides, the electrons' coupling lay within 20% of the value that follows from measurements in five (listed by Devreese, arXiv:cond-mat/0004497) and was half of it in CuCl (whose measured phonon we took from memory), and holes, edges of d or f bands and compounds of Pb, Bi or Po weren't tested."}, "notes": ["Masses are in electron masses, at the polar phonons' energy from each band edge, and α is the Fröhlich coupling. The model leaves out short-range forces, which can trap a carrier whatever its α.", "Here k is in the reciprocal vectors of the cell that is given."], "caution": "Some of these results are doubtful; see the notes after them.", "structure": {"cell": {"a": 2.992, "b": 9.951, "c": 15.671}, "sites": [["Ca", "4c", 0, 0.1512, 0.25], ["Ti", "8f", 0, 0.1045, 0.6378], ["Ti", "8f", 0, 0.3702, 0.5493], ["N", "4a", 0, 0, 0], ["N", "4c", 0, 0.8326, 0.25], ["N", "8f", 0, 0.2629, 0.0818], ["N", "8f", 0, 0.4726, 0.6516]], "relaxed_in": "r²SCAN", "starting_structure": "a calculated one from the Alexandria database"}, "values": {"electron_frohlich_coupling": 0.855, "electron_polaron_binding_meV": 67, "electron_polaron_mass_m_e": 1.4, "hole_frohlich_coupling": null, "hole_polaron_binding_meV": null, "hole_polaron_mass_m_e": null, "mean_longitudinal_polar_phonon_meV": 77}, "ground_state": {"method": "r²SCAN", "program": "dft", "energy_above_hull_meV_per_atom": 0, "magnetic_order": "none"}, "notes_on_the_results": {"notes": ["ε∞ is 13.22 and ε₀ is 82.5, and 1/ε∞ − 1/ε₀, as a mean over directions, is 0.0627. The longitudinal polar modes that screen most lie between 50 and 107 meV.", "Electrons, at the zone-boundary point k = (0, 1, 0): the conductivity mass is 1.2, and α uses ⟨√m⟩² = 1.0. Summed over the polar modes, α is 0.85, and with a mean phonon of 77 meV the length √(ħ/2mω) is 7.0 Å. The polaron is bound by 66.6 meV, and its mass is 1.4. By direction and band, the masses run from about 0.61 to 2.0 or more, so one mass stands for them only roughly.", "Holes, at a point near k = (0.15, 0, 0): the conductivity mass is 0.97, and α uses ⟨√m⟩² = 0.85. Summed over the polar modes, α is 0.78, and with a mean phonon of 77 meV the length √(ħ/2mω) is 7.6 Å. The polaron is bound by 60.8 meV, and its mass is 1.1. The conductivity mass and the polaron's mass are unsure, since they depend on how the band is interpolated and averaged between the calculated directions. None of these numbers for the holes counts as a value, since in r²SCAN another valley at Γ, or a flat stretch of the band, lies within 0.05 eV of their edge, and the model leaves that out.", "Each band within 0.12 eV of an edge is calculated out to 0.4 Å⁻¹ from it, and interpolated smoothly between the calculated directions. The conductivity mass is from the carriers' mean squared speed in those bands, by Boltzmann's weights. Their kT is set to two fifths of the phonons' energy, so that a parabolic band's current would be carried at that energy.", "For the coupling and the range of masses, a band is taken as a parabola in each direction, which understates α and the polaron's mass where it flattens further out. Where it doesn't reach the phonons' energy, the parabola is fitted where it comes nearest to that, and is rough. In the coupling, a split-off band counts by its Boltzmann factor at 300 K, or is left out if it's over 0.04 eV away and flat in some direction. A polaron's mass is the conductivity mass times the factor that Feynman's whole solution gives for the ellipsoid that best fits its band.", "With so narrow a calculated gap, ε∞ and a light band's mass can be far off, and the polarons' values with them.", "The remaining notes are on the crystal's structure and ground state.", "At its size, the gap in r²SCAN is typically 20 to 40% too narrow, by our tests, and can be under half the real one."]}, "run_times": {"this_property": ["r²SCAN DFPT Γ-point phonons, permittivity and Born charges with their ground state (22 atoms, 96 k-points, 441-point k-mesh for the density and further k-points of its own for the field's response): 5.7 min on 16 vCPUs (Intel Xeon).", "r²SCAN single point with band energies, 2 runs (22 atoms, 96 k-points): 13 s (bands at 99 k-points) and 14 s (bands at 56 k-points) on 16 vCPUs.", "r²SCAN single point with band energies, 3 runs (22 atoms, 96 k-points): from 14 s (bands at 1 k-point) to 16 s (bands at 4 k-points) on 4 vCPUs (Intel Xeon), summing to 46 s.", "Together these used 1.7 vCPU-hours."]}}